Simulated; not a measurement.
{"formula": "Ca4SmO(BO3)3", "space_group": "Cm", "property": "refractive index and optical absorption", "method": {"name": "r²SCAN by independent particles, moved to HSE06's gap, without excitons, local fields, phonons or spin–orbit coupling", "program": "our DFT code"}, "notes": ["The 4f electrons of Sm are held in the core, so every transition from or to them is missing, and the real crystal can absorb light below these onsets.", "The onsets share the error of HSE06's gap. In our tests on 19 crystals other than halides to which it gave over 6 eV, HSE06 missed the measured gap, mostly an edge of absorption, by 0.65 eV on average, and was usually too narrow.", "The remaining notes are on the crystal's structure and ground state.", "Sm is calculated as trivalent, with its 4f electrons held in the core, so their moment and levels are left out. Its PAW file is pslibrary's, regenerated with an added f projector that was set by agreement with VASP.", "Sm's empty 4f level may really lie below the conduction band, and narrow the gap.", "The gap in r²SCAN is usually too narrow, unless a real 4f level lies inside it."], "values": {"refractive_index_at_long_wavelengths": 1.72, "electronic_permittivity": 2.94, "refractive_index_at_589_nm": 1.73, "refractive_index_at_589_nm_by_polarisation": {"at 19° from c": 1.72, "along b": 1.73, "at 30° from a": 1.75}, "birefringence_at_long_wavelengths": 0.028, "birefringence_at_589_nm": 0.029, "abbe_number": 58, "onset_of_direct_absorption_at_1_per_μm_eV": 6.87, "onset_above_band_gap_eV": 0.71, "onset_of_direct_absorption_at_10_per_μm_eV": 7.42, "direct_absorption_at_589_nm_per_μm": 0, "efficiency_of_an_ideal_solar_cell_0.5_μm_thick_by_direct_absorption_percent": 0.0}, "structure": {"cell": {"a": 8.093, "b": 15.981, "c": 3.574, "beta": 101.35}, "sites": [["Ca", "4b", 0, 0.1129, 0], ["Ca", "4b", 0.1242, 0.3176, 0.331], ["Sm", "2a", 0.3578, 0, 0.6705], ["B", "2a", 0.7355, 0, 0.3736], ["B", "4b", 0.3106, 0.1944, 0.7558], ["O", "2a", 0.1822, 0, 0.0901], ["O", "2a", 0.5618, 0, 0.2762], ["O", "4b", 0.1543, 0.1708, 0.5578], ["O", "4b", 0.3215, 0.4252, 0.4222], ["O", "4b", 0.3273, 0.269, 0.9502], ["O", "4b", 0.4496, 0.1437, 0.7547]], "relaxed_in": "r²SCAN", "starting_structure": "a measured one from the Crystallography Open Database"}, "ground_state": {"method": "r²SCAN", "program": "our DFT code", "energy_above_hull_meV_per_atom": 0, "magnetic_order_without_4f_moments": "none"}, "notes_on_the_results": {"notes": ["Every transition is moved up by 1.10 eV, which makes the least direct gap 6.16 eV, as in HSE06. That is also its band gap.", "The transition across r²SCAN's least direct gap, at Γ, is weak: its Kane energy 2|p|²/m is 0.04 eV, as a mean over polarisations. The first transition at that point whose mean Kane energy is 1 eV or more lies 0.86 eV higher.", "Direct absorption that is under 1 per μm, but can still matter in a thick piece, begins at the least direct gap of 6.16 eV.", "Some polarisation reaches 1 per μm at 6.78 eV, and at 7.01 eV all of them do, a spread of 0.22 eV. The first polarisation lies at 13° from c and the last along b, 90° apart.", "Up to 13 eV, the mean ε₂, smoothed, has peaks of 4.2 at 9.7 eV and 3.9 at 11.8 eV."], "on_the_method": {"known_error": "We have no test with 4f electrons held in the core, and in our tests on 54 other crystals with direct gaps over 1.2 eV, it missed the refractive index measured below the gap by 3% on average."}}, "run_times": {"this_property": ["Our DFT code, HSE06 single point with band energies (18 atoms, 24 k-points, bands at 3 k-points): 72 s on 16 vCPUs (AMD EPYC).", "Our DFT code, r²SCAN single point with independent-particle optics, 2 runs (18 atoms, 81 k-points): 25 s (1 k-point for the optics, 58 empty bands) and 5.5 min (76 empty bands) on 4 vCPUs (AMD EPYC).", "Together these used 43 vCPU-minutes."]}}